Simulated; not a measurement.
{"formula": "NiPt2B", "space_group": "Pnma", "property": "plasma frequency and Fermi velocity", "method": {"name": "r²SCAN", "program": "The DFT code and BoltzTraP2 26.3.1", "known_error": "In our tests on 28 metals, its plasma frequencies missed the measured ones by 13% in the median and were mostly too high, most of all in the magnets Fe and FeSn, at 1.7 and 2.6 times the measured."}, "notes": ["BoltzTraP2 interpolated the bands from 1215 irreducible k-points. The sums over the Fermi surface are at 300 K, without spin–orbit coupling. The plasma frequency is Drude's, unscreened. All electrons are taken to have one mean free path λ, which isn't calculated. Correlations that make electrons heavier are left out.", "These are the figures of the magnetic order that is given, and can change much with that order."], "caution": "The crystal's structure or ground state is in some doubt; see the notes after the results.", "structure": {"cell": {"a": 5.413, "b": 5.448, "c": 6.634}, "sites": [["Ni", "4c", 0.0034, 0.25, 0.0034], ["Pt", "8d", 0.1405, -0.0004, 0.3206], ["B", "4c", 0.1563, 0.25, 0.5966]], "relaxed_in": "r²SCAN", "starting_structure": "a calculated one from the Alexandria database"}, "values": {"plasma_frequency_eV": 3.71, "rms_fermi_velocity_1e5_m_per_s": 3.35, "resistivity_times_mean_free_path_1e-16_ohm_m2": 13.3, "lowest_plasma_frequency_eV": 3.55, "highest_plasma_frequency_eV": 3.82, "resistivity_times_mean_free_path_along_best_axis_1e-16_ohm_m2": 11.9, "resistivity_times_mean_free_path_along_worst_axis_1e-16_ohm_m2": 15.1, "spin_polarisation_of_current_percent": 2}, "ground_state": {"method": "r²SCAN", "program": "dft", "energy_above_hull_meV_per_atom": 41, "magnetic_order": "ferromagnetic", "kind_of_order_is_decided_in_this_method": false}, "notes_on_the_results": {"notes": ["The plasma frequency is 3.82 eV along c, 3.76 along b and 3.55 along a, with a root mean square of 3.71.", "The resistivity times λ is 11.9 × 10⁻¹⁶ Ω m² along b, 13.4 along c and 15.1 along a, with a harmonic mean of 13.3.", "The mean plasma frequency is 2.65 eV for the majority spin and 2.60 eV for the minority spin, which add in squares. In these sums the two spins have 0.15 and 0.42 states per eV and atom, with root-mean-square velocities of 4.61 and 2.75 × 10⁵ m/s. With one relaxation time, the current's spin polarisation is 2%, in favour of the majority spin.", "The remaining notes are on the crystal's structure and ground state.", "The magnetic order is undecided, since the lowest states are too close to rank with confidence. DFT often gives a metal weak moments that the real one lacks, so this one's may not be real."]}, "run_times": {"this_property": ["r²SCAN single point with band energies, 11 runs (16 atoms, 480 k-points, spin-polarised): from 35 s (bands at 75 k-points) to 1.9 min (bands at 320 k-points) on 16 vCPUs (AMD EPYC), summing to 10 min.", "BoltzTraP2, band interpolation and Boltzmann transport, 4 runs (16 atoms): from 6 s (19 bands, 75 irreducible k-points) to 17 s (20 bands, 1,215 irreducible k-points) on 4 vCPUs (AMD EPYC), summing to 39 s.", "Together these used 2.8 vCPU-hours."]}}